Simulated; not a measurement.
{"formula": "HfCuAl", "space_group": "Imm2", "property": "electric field gradients and quadrupole couplings", "method": {"name": "r²SCAN", "program": "dft", "known_error": "In our tests on 74 crystals, 83 quadrupole couplings of various elements lay typically 10% from the measured ones, and within 25% four times in five, though small ones can be far off."}, "notes": ["The gradients are for atoms at rest. Vzz is the tensor's principal value of largest size. A coupling is the size of eQVzz/h, for the isotope's tabulated quadrupole moment Q (Stone, IAEA, INDC(NDS)-0833, 2021). A site's number counts its element's sites in the structure's order.", "Spin–orbit coupling is left out, which can move the gradients at and beside Hf. In our tests it moved some heavy elements' by next to nothing, and Bi's in Bi₂Se₃ by over half."], "caution": "Some of these results are doubtful; see the notes after them.", "structure": {"cell": {"a": 4.208, "b": 6.333, "c": 7.32}, "sites": [["Hf", "2a", 0, 0, 0], ["Hf", "2b", 0, 0.5, 0.0356], ["Cu", "4d", 0, 0.2175, 0.3503], ["Al", "4d", 0, 0.2663, 0.6829]], "relaxed_in": "r²SCAN", "starting_structure": "a calculated one from the Alexandria database"}, "values": {"sites": {"Hf1": {"Vzz_1e21_V_per_m2": -25.1, "asymmetry": 0.33, "isotope": "177Hf", "quadrupole_coupling_size_MHz": 2042, "highest_NQR_line_MHz": 433}, "Hf2": {"Vzz_1e21_V_per_m2": -26.0, "asymmetry": 0.23, "isotope": "177Hf", "quadrupole_coupling_size_MHz": 2121, "highest_NQR_line_MHz": 452}, "Cu": {"Vzz_1e21_V_per_m2": 2.87, "asymmetry": 0.02, "Vzz_axis": "along b", "isotope": "63Cu", "quadrupole_coupling_size_MHz": 15.3, "highest_NQR_line_MHz": 7.64}, "Al": {"Vzz_1e21_V_per_m2": 2.39, "asymmetry": 0.04, "isotope": "27Al", "quadrupole_coupling_size_MHz": 8.48, "highest_NQR_line_MHz": 2.54}}}, "ground_state": {"method": "r²SCAN", "program": "dft", "energy_above_hull_meV_per_atom": 56, "magnetic_order": "none"}, "notes_on_the_results": {"notes": ["Among the atoms of Cu, Vzz lies along 2 different directions.", "By Löwdin's projections, Cu's d orbitals hold 9.65 electrons, and dxy + dx²−y² − (dxz + dyz)/2 − dz² is −0.05, with z along the axis of Vzz. These counts move charge from anions to cations, so they compare only between sites with like neighbours, and to about 0.03 electron. A positive imbalance makes Vzz more positive, but uneven p orbitals, which aren't counted, often outweigh it.", "At Hf1, Hf2 and Al, a coarser mesh of k-points may change the gradient by up to a quarter, or by 0.04 × 10²¹ V/m² where it is small.", "The remaining notes are on the crystal's structure and ground state.", "The crystal lies 56 meV per atom above another structure of this formula, one from Alexandria in space group P-62m."]}, "run_times": {"this_property": ["r²SCAN single point with electric field gradients (6 atoms, 4,608 k-points): 33 s on 16 vCPUs (AMD EPYC).", "r²SCAN single point with electric field gradients (6 atoms, 2,025 k-points): 2.1 min on 4 vCPUs (Intel Xeon).", "r²SCAN single point (6 atoms, 1,008 k-points): 86 s on 4 vCPUs (Intel Xeon).", "Together these used 23 vCPU-minutes."]}}